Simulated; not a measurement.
{"formula": "Ag3GeSe2S2", "space_group": "C2", "property": "Bader charges", "method": {"name": "r²SCAN, with Bader's analysis of the density", "program": "our DFT code", "known_error": "In our tests on over 100 crystals, our DFT code's and VASP's mean charges of an element differed by 0.01 e in the median, and by about 0.3 e at most, in perchlorates, where our DFT code's match a calculation with all the electrons."}, "notes": ["A Bader charge is not an oxidation state: in a salt it's usually smaller, and in an alloy it also counts how the atoms share the space.", "Our own script averages the atoms' charges, and gives any maximum of the density on a bond between two like atoms of a non-metal or metalloid to those atoms.", "Electrons between the atoms, as in an electride, count as an atom's unless the density has a maximum there."], "values": {"mean_charges_e": {"Ag": 0.42, "Ge": 1.21, "Se": -0.52, "S": -0.72}, "mean_basin_volumes_Å3": {"Ag": 22.3, "Ge": 14.8, "Se": 29.5, "S": 25.4}}, "structure": {"cell": {"a": 12.798, "b": 5.774, "c": 5.809, "beta": 116.85}, "sites": [["Ag", "2a", 0, 0, 0], ["Ag", "4c", 0.2494, 0.0049, 0.7186], ["Ge", "2b", 0, 0.5158, 0.5], ["Se", "4c", 0.1225, 0.2771, 0.8528], ["S", "4c", 0.1118, 0.7356, 0.3826]], "relaxed_in": "r²SCAN", "starting_structure": "a calculated one from the Open Quantum Materials Database"}, "ground_state": {"method": "r²SCAN", "program": "our DFT code", "energy_above_hull_meV_per_atom": 41, "magnetic_order": "none"}, "run_times": {"this_property": ["Our DFT code, r²SCAN single point with Bader charges (8 atoms, 432 k-points): 20 s on 16 vCPUs (AMD EPYC)."]}}